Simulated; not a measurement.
{"formula": "TlCdMnCl5", "space_group": "C2/c", "property": "Bader charges", "method": {"name": "r²SCAN+U+rVV10 (U = 1.7 eV on Mn), with Bader's analysis of the density", "program": "our DFT code", "known_error": "In our tests on over 100 crystals, our DFT code's and VASP's mean charges of an element differed by 0.01 e in the median, and by about 0.3 e at most, in perchlorates, where our DFT code's match a calculation with all the electrons."}, "notes": ["Sites are numbered by element in the order of the structure's list, and are given only where an element's atoms differ by 0.05 e or more.", "A Bader charge is not an oxidation state: in a salt it's usually smaller, and in an alloy it also counts how the atoms share the space.", "Our own script averages the atoms' charges, and gives any maximum of the density on a bond between two like atoms of a non-metal or metalloid to those atoms.", "The values leave out spin–orbit coupling.", "The remaining notes are on the crystal's structure and ground state.", "In our tests on five chlorides and bromides, the gap in r²SCAN with a U was up to 1.5 eV too narrow.", "r²SCAN+U+rVV10 can choose the wrong magnetic order, or give one to a crystal that really has none."], "values": {"mean_charges_e": {"Tl": 0.78, "Cd": 1.24, "Mn": 1.42, "Cl": -0.69}, "charges_of_unlike_sites_e": {"Cl1": -0.63, "Cl2": -0.7, "Cl3": -0.71}, "mean_basin_volumes_Å3": {"Tl": 31.5, "Cd": 16.0, "Mn": 14.2, "Cl": 31.7}}, "structure": {"cell": {"a": 8.628, "b": 11.829, "c": 9.249, "beta": 110.88}, "sites": [["Tl", "4e", 0, 0.3471, 0.25], ["Cd", "4a", 0, 0, 0], ["Mn", "4e", 0, 0.6816, 0.25], ["Cl", "4e", 0, 0.0841, 0.25], ["Cl", "8f", 0.1198, 0.2035, 0.6088], ["Cl", "8f", 0.1866, 0.4295, 0.9525]], "relaxed_in": "r²SCAN+U+rVV10 (U = 1.7 eV on Mn)", "starting_structure": "a calculated one from the Alexandria database"}, "ground_state": {"method": "r²SCAN+U+rVV10", "program": "our DFT code", "energy_above_hull_meV_per_atom": 61, "magnetic_order": "antiferromagnetic"}, "run_times": {"this_property": ["Our DFT code, r²SCAN+U+rVV10 single point with Bader charges (32 atoms, 48 k-points, spin-polarised): 1.9 min on 16 vCPUs (Intel Xeon)."]}}